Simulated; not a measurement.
{"formula": "CaGa2As2", "space_group": "P2/m", "property": "refractive index and optical absorption", "method": {"name": "r²SCAN by independent particles, moved to HSE06's gap, without excitons, local fields, phonons or spin–orbit coupling", "program": "dft", "known_error": "In our tests on 54 crystals with direct gaps over 1.2 eV, it missed the refractive index measured below the gap by 3% on average, while Abbe numbers were about a quarter too high, and absorption near the edge was often only half the measured."}, "notes": ["The onsets share the error of HSE06's gap. In our tests on 150 semiconductors to which it gave 1 to 4 eV, HSE06 missed the measured gap by 0.3 eV on average, and was up to about 1 eV too narrow in ionic ones.", "Coordinates of k are in the reciprocal axes of the conventional cell."], "caution": "Some of these results are doubtful; see the notes after them.", "values": {"refractive_index_at_long_wavelengths": 3.39, "electronic_permittivity": 11.5, "refractive_index_at_589_nm": 4.11, "refractive_index_at_589_nm_by_polarisation": {"along a": 4.07, "along b": 4.1, "perpendicular to the ab plane": 4.16}, "birefringence_at_long_wavelengths": 0.047, "birefringence_at_589_nm": 0.096, "abbe_number": null, "onset_of_direct_absorption_at_1_per_μm_eV": 1.41, "onset_above_band_gap_eV": 0.36, "onset_of_direct_absorption_at_10_per_μm_eV": 2.27, "direct_absorption_at_589_nm_per_μm": 6.1, "efficiency_of_an_ideal_solar_cell_0.5_μm_thick_by_direct_absorption_percent": 23.0}, "structure": {"cell": {"a": 9.377, "b": 3.984, "c": 12.282, "beta": 95.42}, "sites": [["Ca", "1a", 0, 0, 0], ["Ca", "1g", 0.5, 0, 0.5], ["Ca", "2n", 0.2041, 0.5, 0.2739], ["Ga", "2m", 0.1095, 0, 0.5618], ["Ga", "2m", 0.3969, 0, 0.0544], ["Ga", "2n", 0.1899, 0.5, 0.8229], ["Ga", "2n", 0.3942, 0.5, 0.7171], ["As", "2m", 0.0403, 0, 0.7568], ["As", "2m", 0.4435, 0, 0.2585], ["As", "2n", 0.2343, 0.5, 0.0263], ["As", "2n", 0.2644, 0.5, 0.5269]], "relaxed_in": "r²SCAN", "starting_structure": "a guess, made by putting other elements into another crystal's structure, and relaxing or resizing it with learned potentials"}, "ground_state": {"method": "r²SCAN", "program": "dft", "energy_above_hull_meV_per_atom": 8, "magnetic_order": "none"}, "notes_on_the_results": {"notes": ["Every transition is moved up by 0.25 eV, which makes the least direct gap 1.05 eV, as in HSE06. That is also its band gap.", "The transition across r²SCAN's least direct gap, at the zone-boundary point k = (0.5, 0, −0.5), is weak: its Kane energy 2|p|²/m is 0.41 eV, as a mean over polarisations. The first transition at that point whose mean Kane energy is 1 eV or more lies 1.02 eV higher.", "Direct absorption that is under 1 per μm, but can still matter in a thick piece, begins at the least direct gap of 1.05 eV.", "Some polarisation reaches 1 per μm at 1.36 eV, and at 1.85 eV all of them do, a spread of 0.49 eV. The first polarisation lies at 33° from a and the last along b, 90° apart.", "Up to 8 eV, the mean ε₂, smoothed by 0.1 eV, has a peak of 21 at 4.0 eV.", "Light of 589 nm lies above the direct gap, so the index there is the real part of a complex one, which we haven't tested and which can change fast with the wavelength. The mean index rises by 0.4022 from 656 to 486 nm, for an Abbe number of 7.7, which doesn't count, since the crystal absorbs at or near those wavelengths.", "Sunlight (AM1.5G) offers 45.7 mA/cm² above the band gap of 1.05 eV, of which a film 500 nm thick on a mirror, with no reflection at its front, absorbs 33.3. With only the radiative loss of a perfect absorber with that gap, a film's efficiency would be 23.0%.", "The remaining notes are on the crystal's structure and ground state.", "The crystal lies 8 meV per atom above another structure of this formula, one built by analogy with a form of CaGa₂P₂, in space group P6_3/mmc.", "Another structure of this formula, one from the Materials Project in space group R-3m, lies 6 meV per atom below the crystal.", "At its size, the gap in r²SCAN is typically 20 to 40% too narrow, by our tests, and can be under half the real one."]}, "run_times": {"this_property": ["HSE06 single point with band energies (20 atoms, 36 k-points, bands at 7 k-points): 45 s on 32 vCPUs (AMD EPYC).", "r²SCAN single point with independent-particle optics (20 atoms, 36 k-points, 237 bands, k·p interpolation between the k-points): 3.1 min on 4 vCPUs (AMD EPYC).", "r²SCAN single point with independent-particle optics (20 atoms, 36 k-points, 1 k-point for the optics, 50 empty bands): 47 s on 4 vCPUs (AMD EPYC).", "Together these used 40 vCPU-minutes."]}}